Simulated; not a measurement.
{"material": "amorphous SiO₂/largely crystalline HfO₂ with an oxide layer of 75% Th and 25% Mo", "family": "dipole layers between amorphous silica and largely crystalline hafnia", "design": {"dopant": "Mo", "codopant": "Th", "share": 75}, "added_cations_1e14_per_cm2": {"Mo": 1.81, "Th": 5.44}, "method": "Learned potentials made this structure. NEP89 quenched the two films, and PET-MAD relaxed them, and then, with every mass set to 25 u, melted the middle of the stack at 5000 K, held it at 3200 K for 4.5 ps, cooled it to 1400 K in 9 ps and then to 100 K, and relaxed it. r²SCAN at 500 eV (PAW, Γ point, dipole correction) then relaxed it for up to 12 steps, towards 0.12 eV/Å. Atoms tagged 0 stayed where the potentials put them, and those tagged 2 moved as one body. The undoped stacks' and crystalline oxides' values were calculated beforehand in the DFT code, with the same PAW files. A threshold shift is the vacuum step of a blank, which is the same stack with a layer of HfO₂, less this stack's.", "check_against_measurements": "This method missed its check: for six elements, differences between mean shifts were 0.32 V off, where 0.25 was allowed and predicting no change gives 0.44. That supports a large change's direction, and not its size. The other quantities are unchecked. No measured shift was compared for Mo. No measured shift was compared for Th.", "limits": "There is no silicon channel, gate metal or fixed charge, and the layer was put at the interface by hand. The potentials have no explicit long-range electrostatics. PET-MAD's energies favour large dipoles more than r²SCAN's do, so it probably exaggerates differences between layers. The slab's free faces can set its gap. The melt's height is fixed by an assumed volume for each oxide, which the added thickness mostly repeats.", "note": "This is one small glass. Its step scatters from glass to glass by 0.6 to 1.2 V, depending on the layer, so only the mean of many is a prediction. A state's shares are as the DFT code divides it among the atoms, and another division would give other shares.", "zero_of_the_shifts": "The blank only adds HfO₂ to HfO₂, which should shift nothing, yet its vacuum step lies 0.26 ± 0.05 V from that of the stack with no layer, for an unknown cause. So the zero of these shifts is unsure by about that much, and those from the blank were mostly more negative than the measured ones.", "threshold_shift_of_all_cells_V": {"mean": -0.302, "standard_error": 0.068, "cells": 125, "mean_from_the_stack_with_no_layer": -0.033}, "r2SCAN": {"vacuum_step_hafnia_less_silica_eV": -1.627, "slab_gap_eV": 2.722, "highest_filled_state_shares": {"O": 0.92, "Si": 0.01, "Hf": 0.01, "Th": 0.06, "Mo": 0.0}, "lowest_empty_state_shares": {"O": 0.38, "Si": 0.0, "Hf": 0.05, "Th": 0.01, "Mo": 0.57}, "threshold_shift_V": 0.351, "largest_force_left_eV_per_angstrom": 0.096, "dopants": {"Mo": {"effective_coordination_number": 4.45, "oxygen_bond_angstrom": 1.821, "share_of_its_oxygens_on_Si": 0.1, "share_of_its_oxygens_on_Hf": 0.6}, "Th": {"effective_coordination_number": 5.41, "oxygen_bond_angstrom": 2.333, "share_of_its_oxygens_on_Si": 0.41, "share_of_its_oxygens_on_Hf": 0.48}}, "Si_O_Si_bridges": 41, "oxygens_on_one_Si": 14, "O_O_bonds": 0}, "structure_from_the_learned_potentials": {"cell_angstrom": [10.5, 10.5, 30.0], "elements": "O O O O O O Si O Si Si Si O O O O O Si Si Si O O O O O O Si Si Si O O O Si O O O O Si O O O O Si O O O O Si Si O O Si Si O O Si O O O O O Si Si Si Si O O O Si O O O Si O O Hf O O Hf Hf Hf O O O Hf O O O O Hf O O O Hf O O Hf O O O O Hf O Hf O O Hf O O O O O O Hf Hf Hf O Hf Hf O O O Hf Hf O Hf O O O Hf O Hf O O O O O O O O Hf Hf O O Hf O O O Th Th O O O Th O Mo O O O O O Mo O O O Th O Th Th O O", "tags": "01000110010010111010110110011101111010000110111101110000110000011010101022221112112112212212212122211122122221112211111112221112121121212122221111111111111111111111111111", "positions_angstrom": [[2.609, 7.785, 8.206], [7.905, 5.043, 11.555], [5.663, 5.964, 8.423], [4.306, 8.141, 6.257], [8.296, 1.01, 6.094], [7.909, 0.311, 12.678], [10.135, 4.948, 15.668], [8.242, 5.737, 7.418], [5.286, 4.387, 8.356], [1.393, 5.77, 10.976], [10.488, 8.053, 6.371], [6.395, 3.799, 7.347], [2.726, 5.93, 11.951], [2.153, 3.563, 5.637], [5.666, 3.68, 9.731], [1.321, 9.754, 9.329], [4.181, 5.105, 12.029], [8.825, 5.439, 5.931], [1.282, 8.166, 9.017], [3.838, 4.085, 7.694], [4.434, 1.411, 9.805], [5.428, 10.391, 13.157], [0.274, 1.742, 5.927], [6.0, 2.091, 11.826], [1.383, 9.548, 12.455], [6.728, 1.001, 6.424], [0.624, 3.317, 6.172], [5.439, 3.286, 16.393], [7.568, 6.858, 9.765], [10.441, 0.928, 13.742], [6.477, 1.127, 8.052], [5.544, 0.371, 9.168], [0.08, 5.415, 11.849], [6.348, 10.368, 10.501], [2.929, 9.399, 14.952], [6.797, 8.0, 7.441], [0.616, 3.46, 9.326], [1.538, 8.068, 5.853], [9.853, 0.628, 8.122], [2.889, 5.972, 6.182], [6.051, 10.086, 6.0], [4.678, 5.864, 14.854], [1.095, 1.92, 9.586], [4.785, 4.361, 5.277], [3.851, 3.609, 11.452], [1.645, 4.596, 9.896], [4.944, 2.658, 10.732], [0.301, 0.51, 9.435], [9.567, 6.902, 5.633], [9.731, 3.654, 10.173], [6.453, 0.525, 12.012], [6.994, 6.334, 11.209], [9.976, 4.324, 5.602], [4.895, 9.647, 8.322], [7.15, 6.618, 8.235], [6.222, 2.207, 5.44], [3.142, 6.3, 15.16], [1.178, 7.256, 10.35], [7.487, 4.775, 5.168], [0.604, 3.731, 7.726], [3.409, 4.463, 6.16], [5.507, 8.925, 7.003], [6.265, 3.812, 5.726], [9.343, 4.313, 11.652], [9.655, 8.681, 13.379], [0.049, 7.833, 8.023], [9.219, 3.277, 12.872], [2.859, 7.511, 6.622], [9.93, 0.195, 10.783], [9.984, 9.557, 6.022], [7.988, 7.617, 16.088], [9.77, 0.587, 6.515], [8.96, 3.584, 22.818], [1.967, 8.835, 22.825], [7.21, 10.248, 23.303], [3.71, 1.189, 24.832], [9.174, 7.308, 18.729], [2.32, 9.497, 16.959], [2.205, 3.691, 20.565], [5.462, 2.336, 24.406], [5.849, 5.318, 18.888], [6.74, 2.463, 20.133], [3.716, 8.88, 24.783], [9.254, 8.417, 20.513], [5.68, 9.586, 15.795], [1.963, 6.113, 23.015], [7.213, 6.439, 24.827], [0.551, 7.31, 20.512], [7.212, 4.998, 23.302], [1.963, 3.585, 22.82], [4.096, 2.627, 20.348], [5.465, 3.582, 22.819], [3.711, 10.248, 23.306], [10.45, 5.588, 17.13], [8.962, 8.832, 22.821], [5.233, 1.034, 20.747], [0.214, 6.439, 24.829], [5.461, 0.861, 23.017], [7.212, 1.19, 24.828], [6.321, 8.089, 18.421], [0.074, 5.746, 19.114], [0.928, 0.492, 17.323], [8.961, 2.336, 24.403], [3.713, 3.63, 24.777], [8.361, 10.346, 15.219], [1.964, 7.584, 24.407], [1.962, 0.862, 23.017], [0.212, 1.19, 24.83], [3.714, 6.437, 24.828], [0.332, 9.97, 21.168], [5.598, 7.131, 14.609], [1.85, 4.803, 18.993], [0.212, 10.249, 23.306], [3.712, 4.998, 23.301], [7.814, 1.743, 18.314], [3.964, 7.637, 20.582], [8.787, 3.548, 20.748], [5.469, 4.251, 20.439], [6.841, 10.25, 21.183], [8.531, 4.585, 15.646], [5.702, 2.148, 15.246], [5.463, 7.585, 24.403], [1.962, 2.335, 24.405], [0.211, 8.881, 24.781], [5.775, 8.498, 20.644], [1.85, 9.432, 19.051], [0.781, 8.412, 16.165], [8.962, 0.86, 23.015], [2.26, 8.533, 20.772], [5.46, 8.833, 22.818], [4.292, 0.522, 14.879], [7.245, 4.772, 21.257], [5.463, 6.11, 23.013], [9.258, 9.889, 19.113], [7.21, 8.881, 24.778], [3.918, 8.334, 17.509], [7.212, 3.632, 24.779], [7.038, 0.079, 17.714], [0.209, 3.632, 24.776], [0.212, 5.0, 23.302], [8.963, 7.585, 24.406], [8.963, 6.112, 23.015], [7.476, 7.603, 20.854], [0.474, 0.541, 19.422], [4.584, 4.884, 13.558], [3.708, 4.942, 21.202], [3.881, 0.372, 16.967], [7.143, 8.653, 14.062], [1.992, 2.573, 16.804], [4.04, 3.196, 17.168], [6.758, 3.193, 17.371], [0.34, 3.474, 15.508], [7.468, 5.804, 17.478], [0.163, 6.018, 14.584], [10.262, 10.15, 12.563], [5.516, 4.903, 15.937], [3.69, 10.254, 21.277], [5.088, 10.171, 19.281], [2.808, 1.792, 14.96], [8.869, 4.587, 19.042], [5.395, 9.386, 17.571], [9.353, 1.89, 19.782], [0.158, 4.479, 21.02], [1.643, 2.127, 19.418], [1.601, 7.567, 14.199], [5.385, 5.905, 11.281], [9.204, 9.267, 16.9], [8.648, 2.186, 14.735], [9.126, 1.748, 16.894], [7.232, 7.538, 12.215]]}, "structure_after_r2SCAN": {"cell_angstrom": [10.5, 10.5, 30.0], "elements": "O O O O O O Si O Si Si Si O O O O O Si Si Si O O O O O O Si Si Si O O O Si O O O O Si O O O O Si O O O O Si Si O O Si Si O O Si O O O O O Si Si Si Si O O O Si O O O Si O O Hf O O Hf Hf Hf O O O Hf O O O O Hf O O O Hf O O Hf O O O O Hf O Hf O O Hf O O O O O O Hf Hf Hf O Hf Hf O O O Hf Hf O Hf O O O Hf O Hf O O O O O O O O Hf Hf O O Hf O O O Th Th O O O Th O Mo O O O O O Mo O O O Th O Th Th O O", "tags": "01000110010010111010110110011101111010000110111101110000110000011010101022221112112112212212212122211122122221112211111112221112121121212122221111111111111111111111111111", "positions_angstrom": [[2.609, 7.785, 8.206], [7.937, 5.086, 11.562], [5.663, 5.964, 8.423], [4.306, 8.141, 6.257], [8.296, 1.01, 6.094], [8.001, 0.353, 12.627], [10.301, 5.072, 15.62], [8.242, 5.737, 7.418], [5.286, 4.387, 8.356], [1.433, 5.791, 10.972], [10.488, 8.053, 6.371], [6.395, 3.799, 7.347], [2.774, 5.949, 11.932], [2.153, 3.563, 5.637], [5.678, 3.693, 9.727], [1.333, 9.771, 9.298], [4.231, 5.136, 12.036], [8.825, 5.439, 5.931], [1.285, 8.179, 9.012], [3.838, 4.085, 7.694], [4.453, 1.42, 9.822], [5.534, 10.452, 13.164], [0.274, 1.742, 5.927], [6.073, 2.122, 11.799], [1.46, 9.607, 12.428], [6.728, 1.001, 6.424], [0.624, 3.317, 6.172], [5.604, 3.41, 16.379], [7.586, 6.87, 9.752], [10.537, 1.016, 13.721], [6.477, 1.127, 8.052], [5.551, 0.37, 9.172], [0.115, 5.435, 11.829], [6.377, 10.379, 10.495], [3.103, 9.525, 14.968], [6.797, 8.0, 7.441], [0.642, 3.482, 9.323], [1.538, 8.068, 5.853], [9.853, 0.628, 8.122], [2.889, 5.972, 6.182], [6.051, 10.086, 6.0], [4.796, 5.964, 14.856], [1.119, 1.939, 9.571], [4.785, 4.361, 5.277], [3.91, 3.623, 11.497], [1.679, 4.616, 9.886], [4.977, 2.671, 10.738], [0.321, 0.532, 9.422], [9.567, 6.902, 5.633], [9.745, 3.693, 10.14], [6.534, 0.563, 11.99], [7.028, 6.38, 11.211], [9.976, 4.324, 5.602], [4.895, 9.647, 8.322], [7.15, 6.618, 8.235], [6.222, 2.207, 5.44], [3.276, 6.408, 15.206], [1.202, 7.278, 10.352], [7.487, 4.775, 5.168], [0.604, 3.731, 7.726], [3.409, 4.463, 6.16], [5.507, 8.925, 7.003], [6.265, 3.812, 5.726], [9.375, 4.355, 11.616], [9.734, 8.782, 13.426], [0.049, 7.833, 8.023], [9.276, 3.313, 12.828], [2.859, 7.511, 6.622], [9.975, 0.238, 10.785], [9.984, 9.557, 6.022], [8.156, 7.79, 16.087], [9.77, 0.587, 6.515], [9.181, 3.711, 22.817], [2.188, 8.962, 22.824], [7.432, 10.375, 23.302], [3.932, 1.316, 24.831], [9.383, 7.429, 18.717], [2.524, 9.633, 16.985], [2.425, 3.848, 20.55], [5.683, 2.463, 24.405], [6.062, 5.454, 18.868], [6.938, 2.608, 20.112], [3.937, 9.007, 24.782], [9.476, 8.55, 20.492], [5.85, 9.719, 15.801], [2.185, 6.24, 23.014], [7.434, 6.566, 24.827], [0.778, 7.443, 20.49], [7.433, 5.125, 23.301], [2.184, 3.712, 22.82], [4.299, 2.78, 20.34], [5.686, 3.709, 22.818], [3.933, 10.375, 23.306], [10.623, 5.663, 17.107], [9.183, 8.96, 22.821], [5.43, 1.186, 20.741], [0.435, 6.566, 24.829], [5.682, 0.988, 23.017], [7.434, 1.317, 24.827], [6.528, 8.251, 18.43], [0.271, 5.87, 19.089], [1.116, 0.631, 17.34], [9.182, 2.463, 24.402], [3.935, 3.758, 24.776], [8.468, 10.475, 15.207], [2.186, 7.711, 24.407], [2.184, 0.99, 23.016], [0.433, 1.318, 24.829], [3.935, 6.564, 24.827], [0.552, 10.102, 21.172], [5.721, 7.225, 14.606], [2.048, 4.933, 18.966], [0.434, 10.376, 23.305], [3.934, 5.125, 23.301], [8.012, 1.911, 18.3], [4.183, 7.795, 20.585], [9.005, 3.687, 20.737], [5.691, 4.397, 20.412], [7.044, 10.402, 21.183], [8.696, 4.718, 15.624], [5.852, 2.27, 15.229], [5.684, 7.712, 24.403], [2.184, 2.462, 24.405], [0.433, 9.008, 24.78], [5.996, 8.656, 20.612], [2.072, 9.585, 19.06], [0.967, 8.561, 16.196], [9.184, 0.987, 23.014], [2.476, 8.676, 20.771], [5.682, 8.96, 22.818], [4.441, 0.656, 14.888], [7.459, 4.899, 21.26], [5.684, 6.237, 23.012], [9.475, 10.016, 19.104], [7.431, 9.008, 24.777], [4.114, 8.467, 17.524], [7.434, 3.759, 24.779], [7.212, 0.259, 17.725], [0.431, 3.759, 24.776], [0.433, 5.127, 23.302], [9.184, 7.712, 24.406], [9.184, 6.239, 23.015], [7.694, 7.764, 20.862], [0.683, 0.683, 19.424], [4.644, 4.973, 13.571], [3.93, 5.084, 21.203], [4.058, 0.512, 16.972], [7.27, 8.733, 14.05], [2.131, 2.734, 16.789], [4.207, 3.315, 17.155], [6.937, 3.32, 17.336], [0.509, 3.612, 15.427], [7.673, 5.962, 17.432], [0.302, 6.171, 14.558], [10.34, 10.223, 12.561], [5.677, 5.011, 15.909], [3.896, 10.399, 21.284], [5.265, 10.333, 19.279], [2.949, 1.91, 14.974], [9.065, 4.712, 19.032], [5.584, 9.536, 17.576], [9.557, 2.027, 19.772], [0.368, 4.628, 21.016], [1.841, 2.267, 19.453], [1.772, 7.723, 14.23], [5.423, 5.938, 11.274], [9.399, 9.455, 16.874], [8.764, 2.274, 14.716], [9.332, 1.855, 16.889], [7.277, 7.6, 12.194]]}, "run_times": ["melt and quench of 2 cells with the learned potential PET-MAD, 64 runs (170 atoms): 2,316 to 6,025 s each on 4 vCPUs (AMD EPYC, Intel Xeon).", "r²SCAN relaxation, 127 runs (170 atoms): 137 to 1,621 s each on 16 vCPUs (AMD EPYC, Intel Xeon).", "HSE06 single point, 4 runs (170 atoms): 528 to 2,302 s each on 16 vCPUs (AMD EPYC, Intel Xeon)."]}